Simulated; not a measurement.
{"formula": "SrBiCuS3", "space_group": "Cmcm", "property": "band gap", "method": {"name": "HSE06, without phonons or spin–orbit coupling, but for the values that name the coupling", "program": "dft", "known_error": "In our tests on 56 compounds of Tl, Pb or Bi, HSE06 without spin–orbit coupling missed the measured gap by 0.5 eV on average, and was usually too wide."}, "notes": ["HSE06's band edges were sought on its k-mesh, at points where the ground state's bands lie at or near their edges, and where its own levels pointed to a narrower gap. So a place that symmetry doesn't fix is usually taken from those bands, and is only rough.", "The change that spin–orbit coupling makes to the gap is from HSE06 made self-consistent with it.", "In our tests on 16 gaps under 4 eV, HSE06 with the coupling was 0.2 eV narrower than measured on average, and it can be 1 eV narrower in an ionic crystal.", "Coordinates of k are in the reciprocal axes of the conventional cell."], "caution": "The crystal's structure or ground state is in some doubt; see the notes after the results.", "structure": {"cell": {"a": 3.994, "b": 13.014, "c": 10.488}, "sites": [["Sr", "4c", 0, 0.2515, 0.25], ["Bi", "4a", 0, 0, 0], ["Cu", "4c", 0, 0.531, 0.25], ["S", "4c", 0, 0.9242, 0.25], ["S", "8f", 0, 0.3587, 0.5719]], "relaxed_in": "r²SCAN", "starting_structure": "a calculated one, made by putting other elements into a structure from the Materials Project or the Crystallography Open Database and relaxing it with the learned potential PET-OMat"}, "values": {"band_gap_eV": 2.27, "gap_type": "indirect", "valence_top_at": "near k = (0.2, 0, 0)", "conduction_bottom_at": "zone-boundary point k = (0.5, 0.5, 0)", "least_direct_gap_eV": 2.41, "least_direct_gap_at": "near k = (0.33, 0, 0)", "band_gap_with_spin_orbit_eV": 1.41, "least_direct_gap_with_spin_orbit_eV": 1.78}, "ground_state": {"method": "r²SCAN", "program": "dft", "energy_above_hull_meV_per_atom": 17, "band_gap_eV": 1.77, "band_gap_with_spin_orbit_eV": 0.99, "magnetic_order": "none"}, "notes_on_the_results": {"notes": ["The remaining notes are on the crystal's structure and ground state.", "The crystal lies 17 meV per atom above another structure of this formula, one built by analogy with a form of SrLaCuS₃, in space group Pnma."]}, "run_times": {"this_property": ["HSE06 single point with band energies, 2 runs (12 atoms): 32 s (20 k-points, bands at 3 k-points) and 36 s (48 k-points, bands at 2 k-points) on 16 vCPUs (Intel Xeon).", "HSE06 single point with band energies (12 atoms, 48 k-points, bands at 2 k-points): 26 s on 16 vCPUs (Intel Xeon).", "HSE06+SOC single point with band energies (12 atoms, 20 k-points, bands at 3 k-points): 3.0 min on 16 vCPUs (Intel Xeon).", "Together these used 73 vCPU-minutes."]}}